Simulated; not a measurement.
{"formula": "Hf2TiNi3PdAs4", "space_group": "Pm", "property": "relaxed structure and formation energy", "method": {"name": "r²SCAN", "program": "dft", "known_error": "On compounds other than oxides and halides in our tests, it missed measured formation enthalpies by 0.06 eV per atom and volumes by 1.6% on average. Its competing phases and elements may have used any of our builds. Put on one zero, their energies agreed within 0.13 meV per atom in nine of ten, but about one magnetic run in fifty ended in another state."}, "notes": ["A learned potential took the relaxation's first steps, and DFT finished it. No distortion of lower symmetry was looked for, except any that an order of spins or orbitals brings, so the crystal may be unstable against one.", "The values with spin–orbit coupling rest on a further run, with no atom moved. All the others leave it out.", "The hull is built from a list of measured and predicted phases of these elements, in the same method. Most of those were relaxed by a learned potential and then loosely by DFT, which in a few left the potential's cell as it was.", "In our tests the cohesive energies of 22 transition metals missed by 0.4 eV per atom on average, and a compound carries its elements' errors in proportion.", "The states at the Fermi level are averaged over about 0.1 eV.", "A label such as Hf1 counts that element's sites, in the structure's order.", "The formation energy is relative to hcp Hf, ω-Ti (lower in r²SCAN than its usual form), ferromagnetic fcc Ni, fcc Pd (ferromagnetic in r²SCAN, unlike the real metal; the moments lower that metal by about 10 meV per Pd atom) and black As (not its usual form).", "Our list of phases has no other structure of this formula, so none was compared."], "structure": {"cell": {"a": 6.311, "b": 3.761, "c": 7.356, "beta": 91.12}, "sites": [["Hf", "1a", 0, 0, 0], ["Hf", "1b", 0.0707, 0.5, 0.3718], ["Ti", "1a", 0.5004, 0, 0.8724], ["Ni", "1a", 0.3833, 0, 0.2491], ["Ni", "1b", 0.1765, 0.5, 0.7472], ["Ni", "1b", 0.6767, 0.5, 0.1279], ["Pd", "1a", 0.9049, 0, 0.6221], ["As", "1a", 0.3157, 0, 0.568], ["As", "1a", 0.7584, 0, 0.3046], ["As", "1b", 0.3029, 0.5, 0.0586], ["As", "1b", 0.7661, 0.5, 0.813]], "relaxed_in": "r²SCAN", "before_relaxation": {"source": "a calculated one from the Open Quantum Materials Database", "space_group": "Pm", "cell": {"a": 6.337, "b": 3.784, "c": 7.413, "beta": 91}, "sites": [["Hf", "1a", 0, 0, 0], ["Hf", "1b", 0.0718, 0.5, 0.3718], ["Ti", "1a", 0.5001, 0, 0.8731], ["Ni", "1a", 0.385, 0, 0.2471], ["Ni", "1b", 0.1766, 0.5, 0.7487], ["Ni", "1b", 0.6794, 0.5, 0.1271], ["Pd", "1a", 0.9047, 0, 0.6225], ["As", "1a", 0.3187, 0, 0.5671], ["As", "1a", 0.7602, 0, 0.306], ["As", "1b", 0.3027, 0.5, 0.0584], ["As", "1b", 0.7641, 0.5, 0.811]]}}, "values": {"formation_energy_eV_per_atom": -0.783, "energy_above_hull_meV_per_atom": 19, "cohesive_energy_eV_per_atom": 5.05, "band_gap_eV": 0.0, "states_at_fermi_level_per_eV_per_atom": 0.11, "unenhanced_sommerfeld_coefficient_mJ_per_K2_per_mol_of_atoms": 0.27, "density_g_per_cm3": 9.39, "volume_Å3_per_atom": 15.87, "magnetic_order": "none", "formation_energy_with_spin_orbit_eV_per_atom": -0.781, "band_gap_with_spin_orbit_eV": 0.0, "states_at_fermi_level_with_spin_orbit_per_eV_per_atom": 0.12, "dimensions_of_bonding": 3, "is_polar": true, "nearest_neighbours_Å": {"Ni–As": 2.34, "Pd–As": 2.49, "Ti–As": 2.5, "Hf–As": 2.71}, "neighbours": {"Hf1": "5 As (2 at 2.71, 1 at 2.73 and 2 at 2.74 Å), 1 Pd at 2.83 Å, 5 Ni (2 at 2.88, 2 at 2.94 and 1 at 3.01 Å), 2 Ti at 3.27 and 3.31 Å and 2 Hf at 3.34 Å", "Hf2": "5 As (1 at 2.75, 2 at 2.76 and 2 at 2.81 Å), 4 Ni (1 at 2.83, 2 at 2.88 and 1 at 3.04 Å), 2 Pd at 2.85 Å and 2 Hf at 3.34 Å", "Ti": "5 As (1 at 2.50, 2 at 2.56 and 2 at 2.65 Å), 5 Ni (2 at 2.87, 1 at 2.88 and 2 at 2.91 Å), 1 Pd at 3.18 Å and 2 Hf at 3.27 and 3.31 Å [1 more As at 3.54 Å]", "Ni1": "4 As at 2.39 Å, 2 Ni at 2.80 Å, 1 Ti at 2.88 Å and 3 Hf (2 at 2.88 and 1 at 3.01 Å)", "Ni2": "4 As (1 at 2.41, 2 at 2.47 and 1 at 2.64 Å), 2 Pd at 2.69 Å, 3 Hf (1 at 2.83 and 2 at 2.88 Å) and 2 Ti at 2.91 Å [NiAs₄ tetrahedron, angles 98 to 117°]", "Ni3": "4 As (2 at 2.34, 1 at 2.39 and 1 at 2.40 Å), 2 Ni at 2.80 Å, 2 Ti at 2.87 Å and 3 Hf (2 at 2.94 and 1 at 3.04 Å)", "Pd": "4 As (1 at 2.49, 2 at 2.51 and 1 at 2.63 Å), 2 Ni at 2.69 Å, 3 Hf (1 at 2.83 and 2 at 2.85 Å) and 1 Ti at 3.18 Å [PdAs₄ tetrahedron, angles 97 to 116°]", "As1": "3 Ni (1 at 2.39 and 2 at 2.47 Å), 1 Ti at 2.50 Å, 1 Pd at 2.63 Å and 2 Hf at 2.81 Å", "As2": "3 Ni (2 at 2.34 and 1 at 2.39 Å), 1 Pd at 2.49 Å and 3 Hf (1 at 2.73 and 2 at 2.76 Å)", "As3": "4 Ni (2 at 2.39, 1 at 2.40 and 1 at 2.41 Å), 2 Ti at 2.65 Å and 3 Hf (2 at 2.71 and 1 at 2.75 Å)", "As4": "2 Ni at 2.39 and 2.64 Å, 2 Pd at 2.51 Å, 2 Ti at 2.56 Å and 2 Hf at 2.74 Å"}, "shortest_distances_of_other_pairs_Å": {"Ti–Ti": 3.76, "Pd–Pd": 3.76}, "lowest_mixture_of_other_formulas": [{"formula": "Hf3Ni3As4", "space_group": "I-43d", "share_of_atoms": 0.498, "formation_energy_eV_per_atom": -0.851, "structure_is_from": "Alexandria"}, {"formula": "Ti3Ni4As4", "space_group": "Pm", "share_of_atoms": 0.333, "formation_energy_eV_per_atom": -0.76, "structure_is_from": "OQMD"}, {"formula": "HfPd5As", "space_group": "P4/mmm", "share_of_atoms": 0.084, "formation_energy_eV_per_atom": -0.684, "structure_is_from": "Alexandria"}, {"formula": "Hf3Pd4As4", "space_group": "Pm", "share_of_atoms": 0.075, "formation_energy_eV_per_atom": -0.847, "structure_is_from": "OQMD"}, {"formula": "NiPd2As2", "space_group": "Ibam", "share_of_atoms": 0.01, "formation_energy_eV_per_atom": -0.381, "structure_is_by_analogy": true}], "energy_above_that_mixture_meV_per_atom": 19}, "notes_on_the_results": {"notes": ["Through its 5 As, Hf1 shares edges with 4 Hf, 2 Ti, 5 Ni and 1 Pd, and corners with 4 Ti, 5 Ni and 3 Pd. Through its 5 As, Hf2 shares edges with 4 Hf, 4 Ni and 2 Pd, and corners with 4 Ti and 8 Ni. Through its 5 As, Ti shares edges with 2 Hf, 2 Ti, 5 Ni and 1 Pd, and corners with 8 Hf, 5 Ni and 3 Pd. Through its 4 As, Ni1 shares edges with 3 Hf, 1 Ti and 2 Ni, and corners with 5 Hf, 3 Ti, 6 Ni (Ni–As–Ni 104 to 128°) and 2 Pd. Through its 4 As, Ni2 shares edges with 3 Hf, 2 Ti and 2 Pd, and corners with 3 Hf, 2 Ti and 8 Ni (Ni–As–Ni 99 to 128°). Through its 4 As, Ni3 shares edges with 3 Hf, 2 Ti and 2 Ni, and corners with 5 Hf, 4 Ni (Ni–As–Ni 107 to 120°) and 4 Pd. Through its 4 As, Pd shares edges with 3 Hf, 1 Ti and 2 Ni, and corners with 3 Hf, 3 Ti, 6 Ni and 2 Pd (Pd–As–Pd 97°).", "No lower state came from starting with parallel or opposed spins.", "It has no gap, as the valence and conduction bands overlap, by at least 0.29 eV.", "With spin–orbit coupling it has no gap, as the valence and conduction bands overlap by at least 0.26 eV. Without it there is none, as they overlap by at least 0.29 eV. The two overlaps come from different k-points, so a change in them needn't all be the coupling's."]}, "run_times": {"relaxation_and_ground_state": ["The learned potential PET-OMat, first guess at the structure, which DFT may not use (11 atoms): 10 s on 4 vCPUs (AMD EPYC).", "r²SCAN single point, 4 runs (11 atoms): from 24 s (192 k-points, light settings) to 32 s (224 k-points, light settings) on 4 vCPUs (AMD EPYC), summing to 1.8 min.", "r²SCAN single point, 8 runs: from 15 s (11 atoms, 192 k-points, spin-polarised, light settings) to 50 s (22 atoms, 112 k-points, spin-polarised, light settings) on 16 vCPUs (AMD EPYC), summing to 4.0 min.", "r²SCAN relaxation (11 atoms, 216 k-points, 6 steps): 26 s on 16 vCPUs (AMD EPYC).", "r²SCAN single point with band energies, 3 runs (11 atoms, 270 k-points): from 15 s (bands at 30 k-points) to 75 s (bands at 1,165 k-points) on 16 vCPUs (AMD EPYC), summing to 2.0 min.", "r²SCAN single point with density of states (11 atoms, 96 k-points, 768-point k-mesh for the density of states): 21 s on 16 vCPUs (AMD EPYC).", "r²SCAN+SOC single point with density of states (11 atoms, 96 k-points, 768-point k-mesh for the density of states): 81 s on 16 vCPUs (AMD EPYC).", "r²SCAN+SOC single point with band energies (11 atoms, 96 k-points, bands at 15 k-points): 31 s on 16 vCPUs (AMD EPYC).", "Together these used 2.4 vCPU-hours."]}}